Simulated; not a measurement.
{"formula": "V4AuAl3", "space_group": "Immm", "property": "relaxed structure and formation energy", "method": {"name": "r²SCAN", "program": "our DFT code", "known_error": "On magnetic metals in our tests, it missed measured formation enthalpies by 0.08 eV per atom and volumes by 2% on average. Its competing phases and elements may have used any of our builds. Put on one zero, their energies agreed within 0.13 meV per atom in nine of ten, but about one magnetic run in fifty ended in another state."}, "notes": ["A learned potential took the relaxation's first steps, and DFT finished it. No distortion of lower symmetry was looked for, except any that an order of spins or orbitals brings, so the crystal may be unstable against one.", "In our tests the cohesive energies of 22 transition metals missed by 0.4 eV per atom on average, and a compound carries its elements' errors in proportion.", "The states at the Fermi level are averaged over about 0.1 eV.", "A label such as V1 counts that element's sites, in the structure's order.", "The formation energy is relative to bcc V, fcc Au and fcc Al.", "Our list of phases has no other structure of this formula, so none was compared.", "r²SCAN can give a metal moments that are too large, or that the real one lacks, and can choose the wrong order."], "caution": "Some of these results are doubtful; see the notes after them.", "structure": {"cell": {"a": 4.267, "b": 4.468, "c": 12.181}, "sites": [["V", "4i", 0, 0, 0.254], ["V", "4j", 0.5, 0, 0.3652], ["Au", "2a", 0, 0, 0], ["Al", "2c", 0.5, 0.5, 0], ["Al", "4j", 0.5, 0, 0.1337]], "relaxed_in": "r²SCAN", "before_relaxation": {"source": "a calculated one from the Alexandria database", "space_group": "Immm", "cell": {"a": 4.23, "b": 4.447, "c": 12.446}, "sites": [["V", "4i", 0, 0, 0.2557], ["V", "4j", 0.5, 0, 0.3638], ["Au", "2a", 0, 0, 0], ["Al", "2c", 0.5, 0.5, 0], ["Al", "4j", 0.5, 0, 0.136]]}}, "values": {"formation_energy_eV_per_atom": -0.241, "energy_above_hull_meV_per_atom": 119, "cohesive_energy_eV_per_atom": 4.35, "band_gap_eV": 0.0, "states_at_fermi_level_per_eV_per_atom": 0.57, "unenhanced_sommerfeld_coefficient_mJ_per_K2_per_mol_of_atoms": 1.34, "density_g_per_cm3": 6.89, "volume_Å3_per_atom": 14.51, "magnetic_order": "antiferromagnetic", "kind_of_order_is_decided_in_this_method": true, "net_moment_μB_per_formula_unit": 0.0, "formation_energy_with_spin_orbit_eV_per_atom": -0.253, "band_gap_with_spin_orbit_eV": 0.0, "states_at_fermi_level_with_spin_orbit_per_eV_per_atom": 0.56, "dimensions_of_bonding": 3, "is_polar": false, "nearest_neighbours_Å": {"V–V": 2.53, "V–Al": 2.59, "Au–Al": 2.68}, "neighbours": {"V1": "8 V (2 at 2.53, 2 at 2.66 and 4 at 3.09 Å), 5 Al (2 at 2.59, 2 at 2.62 and 1 at 3.00 Å) and 1 Au at 3.09 Å", "V2": "5 V (2 at 2.53, 2 at 2.66 and 1 at 3.28 Å), 7 Al (2 at 2.69, 1 at 2.82 and 4 at 3.09 Å) and 2 Au at 2.77 Å", "Au": "8 Al (4 at 2.68 and 4 at 3.09 Å) and 6 V (4 at 2.77 and 2 at 3.09 Å)", "Al1": "6 V (4 at 2.69 and 2 at 3.00 Å), 4 Al at 2.76 Å and 4 Au at 3.09 Å", "Al2": "9 V at 2.59 to 3.09 Å, 2 Au at 2.68 Å and 2 Al at 2.76 Å"}, "lowest_mixture_of_other_formulas": [{"formula": "VAl", "space_group": "P2_1/m", "share_of_atoms": 0.5, "formation_energy_eV_per_atom": -0.351, "structure_is_from": "OQMD"}, {"formula": "V2AuAl", "space_group": "I4/mmm", "share_of_atoms": 0.5, "formation_energy_eV_per_atom": -0.369, "structure_is_from": "Alexandria"}], "energy_above_that_mixture_meV_per_atom": 119}, "notes_on_the_results": {"notes": ["The values with spin–orbit coupling rest on a further run, with no atom moved and the spins started along c. All the others leave it out. In our tests on six compounds, our DFT code and VASP differed by 0.01 eV per atom on average in the coupling's effect on the formation energy. The coupling's change in the states at the Fermi level is only rough, above all near a band's edge, since its tetrahedra aren't corrected for the bands' curvature.", "The hull is built from a list of measured and predicted phases of these elements, in the same method. Most of those were relaxed by a learned potential and then loosely by DFT, which in a few left the potential's cell as it was. Where a further search of such a phase's structure and magnetic order ended lower and lowers the hull, that result counts.", "In its magnetic order, a distortion shifts atoms by up to 0.02 Å, which is averaged out in the structure that is given."]}, "run_times": {"relaxation_and_ground_state": ["The learned potential PET-OMat, first guess at the structure, which DFT may not use (8 atoms): 14 s on 4 vCPUs (AMD EPYC).", "Our DFT code, r²SCAN single point (8 atoms, 72 k-points, spin-polarised): 25 s on 4 vCPUs (AMD EPYC).", "Our DFT code, r²SCAN single point, 3 runs (16 atoms, 144 k-points, spin-polarised, light settings): 44 s to 3.3 min each on 16 vCPUs (AMD EPYC), summing to 5.6 min.", "Our DFT code, r²SCAN relaxation, 3 runs (spin-polarised): from 12 s (8 atoms, 432 k-points, 5 steps) to 27 s (16 atoms, 200 k-points, 7 steps) on 16 vCPUs (AMD EPYC), summing to 63 s.", "Our DFT code, r²SCAN single point, 7 runs (8 atoms, 288 k-points, light settings): from 5 s to 33 s (spin-polarised) on 4 vCPUs (AMD EPYC), summing to 2.1 min.", "Our DFT code, r²SCAN single point, 17 runs (spin-polarised): from 10 s to 39 s (both of those: 16 atoms, 144 k-points, light settings) on 16 vCPUs (AMD EPYC), summing to 5.0 min.", "Our DFT code, r²SCAN single point with band energies (16 atoms, 400 k-points, bands at 282 k-points, spin-polarised): 51 s on 16 vCPUs (AMD EPYC).", "Our DFT code, r²SCAN single point with density of states (16 atoms, 108 k-points, 864-point k-mesh for the density of states, spin-polarised): 22 s on 16 vCPUs (AMD EPYC).", "Our DFT code, r²SCAN+SOC single point with density of states (16 atoms, 108 k-points, 864-point k-mesh for the density of states): 2.2 min on 16 vCPUs (AMD EPYC).", "Together these used 4.2 vCPU-hours."]}}